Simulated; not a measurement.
{"formula": "PuSb", "space_group": "Fm-3m", "property": "magnetic ground state among collinear orders", "method": {"name": "r²SCAN+rVV10", "program": "dft", "known_error": "On compounds of Ce, Yb and the actinides in our tests, it told rightly whether a magnet has a net moment or is an antiferromagnet in 29 of 41, and gave moments to 30 of 43 that have no magnetic order."}, "notes": ["The moments are spins alone, and a site's is that within a sphere whose radius is about 0.4 of its atom's shortest bond.", "The values with spin–orbit coupling rest on a further run, with no atom moved and the spins started along c. All the others leave it out.", "A partly filled 5f shell has several states in r²SCAN, and a calculation can end in one that is up to 0.1 eV per atom above the lowest, with another gap and another ranking of the magnetic orders. In our tests, r²SCAN's volumes for metals with moments on plutonium ran from 6% too small to 10% too large.", "The moments on plutonium are the spins alone, without the orbital moment, which opposes the spin and is usually as large or larger. The real moments on plutonium, and their order, may be quite different, and in many such metals they vanish. With five 5f electrons plutonium's real moment is about 1 μB at most, and with six it is zero, so a larger spin here doesn't mean a larger real moment.", "The fillings of the 5f orbitals in these states weren't compared, so some of the difference between them may not be a coupling of the spins.", "DFT can miss strong correlation in the 5f bands of plutonium, so the real states at the Fermi level may be quite different.", "r²SCAN+rVV10 can give a metal moments that are too large, or that the real one lacks, and can choose the wrong order."], "caution": "Some of these results are doubtful; see the notes after them.", "structure": {"cell": {"a": 6.324}, "sites": [["Pu", "4a", 0, 0, 0], ["Sb", "4b", 0.5, 0.5, 0.5]], "relaxed_in": "r²SCAN+rVV10", "starting_structure": "a measured one from the Crystallography Open Database"}, "values": {"magnetic_order": "antiferromagnetic", "kind_of_order_is_decided_in_this_method": true, "net_moment_μB_per_formula_unit": 0.0, "site_moments_μB": {"Pu": [4.97, -4.97]}, "with_spin_orbit": {"sizes_of_spin_moments_μB": {"Pu": 4.81}}, "without_it_on_the_same_k_points": {"sizes_of_spin_moments_μB": {"Pu": 4.97}}, "list_of_orders": [{"order": "the ground state's order (spins opposed in 2/3 of the Pu–Pu pairs at 4.44 Å and 1/3 at 6.28 Å)", "energy_meV_per_magnetic_atom": -60}, {"order": "spins opposed in half of the Pu–Pu pairs at 4.44 Å and all at 6.28 Å", "energy_meV_per_magnetic_atom": -35}, {"order": "parallel spins", "energy_meV_per_magnetic_atom": 0}, {"order": "spins opposed in 2/3 of the Pu–Pu pairs at 4.44 Å and none at 6.28 Å", "energy_meV_per_magnetic_atom": 2.0}]}, "measured": ["The measured magnetic order is ferromagnetic, by neutron diffraction, on a single crystal, at low temperature (Burlet et al., Physical Review B, 1984).", "The measured net moment is 0.67 μB per formula unit, by magnetisation measurements (quoted by Janoschek et al., Physical Review B, 2015). In Pu the orbital moment opposes the spin and is often the larger, so the measured moment can't be compared with a calculated spin, and any nearness of the two is chance.", "The measured ordered moment of its Pu atoms is 0.75 μB, at a low temperature, by neutron diffraction, on a single crystal (Burlet et al., Physical Review B, 1984). In Pu the orbital moment opposes the spin and is often the larger, so the measured moment can't be compared with a calculated spin, and any nearness of the two is chance.", "A real order can be non-collinear, or repeat over a longer distance than any of the few arrangements that are calculated.", "A measured moment includes the orbital part, which a calculation without spin–orbit coupling leaves out.", "An ordered moment that is measured by neutrons includes the orbital part, and in an antiferromagnet is lowered by zero-point fluctuations of the spins, while a calculated one is the spin within a sphere.", "Measured: saturation moment per atom 0.335 μB (magnetization along the easy [100] axis).", "Measured: saturation moment per atom 0.34 μB (single crystal, 5 K, SQUID magnetization)."], "ground_state": {"method": "r²SCAN+rVV10", "program": "dft", "energy_above_hull_meV_per_atom": 0}, "notes_on_the_results": {"notes": ["By their coarse meshes of k-points, the list's energies can be several meV off.", "Spins are opposed in 2/3 of the Pu–Pu pairs at 4.47 Å and in 1/3 at 6.32 Å.", "This is the lowest state found from four collinear starts. The list's distances and energies, per Pu, are from rougher runs with fewer k-points, on the structure to which parallel spins first relaxed. With the two compared states relaxed and with the full k-points, this state lies 55 meV per Pu below parallel spins.", "Parallel spins gain 10.6 meV per Pu by a distortion that changes the crystal's symmetry, to which an opposed order led, and the comparison allows for that. Much of that gain may come from another filling of the f orbitals, and not from the atoms' moves.", "In its magnetic order, a distortion strains the crystal by up to 0.2%, which is averaged out in the structure that is given.", "Spin–orbit coupling takes the ground state's density of states at the Fermi level from 0.28 to 2.41 per eV per atom. So large a change may come from a sharp peak, and is then unreliable."]}}